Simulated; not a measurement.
{"formula": "Ti2CrGe6", "space_group": "C222", "property": "magnetic ground state among collinear orders", "method": {"name": "r²SCAN", "program": "dft", "known_error": "On metals of V to Ni other than oxides and halides in our tests, it told rightly whether a magnet has a net moment or is an antiferromagnet in 82 of 96, made strong magnets' net moments 14% too large on average, and gave moments to 13 of 22 that have no magnetic order. Its competing phases and elements may have used any of our builds. Put on one zero, their energies agreed within 0.13 meV per atom in nine of ten, but about one magnetic run in fifty ended in another state."}, "notes": ["The moments are spins alone, and a site's is that within a sphere whose radius is about 0.4 of its atom's shortest bond.", "A label such as Ge1 counts that element's sites, in the structure's order.", "r²SCAN puts the magnetic metals Cr, Fe and Co too low in energy beside many of their compounds, so one that has been made can seem unstable, most of all where that element is among its competing phases.", "Plain r²SCAN's moments in the antiferromagnetic metals that we tested were about right where the measured ones are large, but 1 to 2 μB too high where those are about 2 μB or less. Plain r²SCAN also gives moments, small or large, to many metals that have no magnetic order."], "caution": "Some of these results are doubtful; see the notes after them.", "values": {"magnetic_order": "antiferromagnetic", "kind_of_order_is_decided_in_this_method": true, "net_moment_μB_per_formula_unit": 0.0, "site_moments_μB": {"Cr": [2.66, -2.66], "Ge1": [0.06, -0.06], "Ge2": [0.04, -0.04]}, "list_of_orders": [{"order": "spins opposed in none of the Cr–Cr pairs at 4.87 Å, all at 4.90 Å and all at 6.73 Å", "energy_meV_per_magnetic_atom": -52}, {"order": "the ground state's order (spins opposed in none of the Cr–Cr pairs at 4.87 Å, none at 4.90 Å and all at 6.73 Å)", "energy_meV_per_magnetic_atom": -51}, {"order": "spins opposed in none of the Cr–Cr pairs at 4.87 Å, all at 4.90 Å and none at 6.73 Å", "energy_meV_per_magnetic_atom": -18.9}, {"order": "parallel spins", "energy_meV_per_magnetic_atom": 0}, {"order": "spins opposed in all of the Cr–Cr pairs at 4.87 Å, half at 4.90 Å and all at 6.73 Å", "energy_meV_per_magnetic_atom": 11.7}]}, "structure": {"cell": {"a": 4.876, "b": 8.531, "c": 6.717}, "sites": [["Ti", "4k", 0.25, 0.25, 0.6657], ["Cr", "2a", 0, 0, 0], ["Ge", "4g", 0, 0.3293, 0], ["Ge", "8l", 0.2475, 0.418, 0.3307]], "relaxed_in": "r²SCAN", "starting_structure": "a calculated one from the Alexandria database"}, "ground_state": {"method": "r²SCAN", "program": "dft", "energy_above_hull_meV_per_atom": 106}, "notes_on_the_results": {"notes": ["By their coarse meshes of k-points, the list's energies can be several meV off.", "Spins are parallel out to 4.91 Å, and opposed in all of the Cr–Cr pairs at 6.72 Å and in all at 8.30 Å. The spins form alternating (001) layers, 6.7 Å apart.", "This is the lowest state found from seven collinear starts. The list's distances and energies, per Cr, are from rougher runs with fewer k-points, on the structure relaxed from parallel spins. With the two compared states relaxed and with the full k-points, this state lies 60 meV per Cr below parallel spins. The order that is lowest in the list has no final run to set against this one, so the pattern of the opposed spins is in doubt. The list leaves out further states, from +16.5 up."]}}